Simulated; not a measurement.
{"film": "amorphous In–Ga–Zn oxide (In:Ga:Zn = 1:3:6)", "defect": "one added H", "method": "Plane-wave PAW DFT in VASP 6.6.1, with the potentials In_d, Ga_d_GW, Zn, O and H, at 450 eV, in a periodic amorphous cell of about 72 metal atoms, made self-consistent at the one k-point (¼, ¼, ¼). Each run begins with a rough one in PBEsol, which in a charged cell gives a BRMIX warning, as it starts from neutral atoms. Every run is a single point at a structure that r²SCAN relaxed in our DFT code, in a cell that a learned potential had quenched. A defect's structure is a minimum from a search about one site. It needn't be the lowest there, nor its charge the stable one. The cell has one defect for about 100 O, and a uniform background cancels any charge. Its O are matched to the perfect film's by the least movement, which also names any vacant site, and a distance from the defect is from the nearest of that site and its H. r²SCAN and LAK are meta-GGAs, and HSE06 is a screened hybrid. A shift is a core electron's binding energy, as XPS sees it, less its element's mean in the perfect cell. An initial-state shift has no hole, and is that of the depth of r²SCAN's 1s level, for the metals too. A shift with the hole comes from the cost in total energy of taking an electron from one atom's O 1s, In 3d, Ga 2p or Zn 2p shell and out of the cell, while the valence electrons relax, without spin, and the atoms and the other core electrons are held. That cost less the 1s level's depth is set against its mean over eight O, or two atoms of that metal, drawn at random from the perfect cell, and the difference is added to the initial-state shift. A defect's cell is aligned with the perfect one on the levels of the half of the atoms that lie furthest from the defect. The atoms described are any hydroxyl's O, the nearest metal to any H on metal and, where electrons are trapped, the nearby metal or pair of metals whose spheres gain most s electrons in r²SCAN. Beside an H, those must also match the metals that hold the electrons in our DFT code. If that leaves no O or no metal, the most changed one is added, which is that within 4 Å whose 1s level the defect moves most, up or down. In, Ga and Zn count as bonded to O within 2.65, 2.35 and 2.5 Å, and to H within 2.45, 2.2 and 2.25, and H to O within 1.3.", "film's_making": "The film is modelled by 8 cubic, periodic and stoichiometric cells of 154 atoms, with no surface and no hydrogen of their own. A learned potential cooled each from a melt, at 10 K/ps from 1,900 to 700 K, at no pressure. r²SCAN relaxed the cells to zero pressure, though a cube keeps a shear stress of about 1 GPa, and aged them: it put a vacancy (neutral, and +2) or a proton at each O, or a hydride beside each metal atom, relaxed, undid that and relaxed again, and kept any form that was over 0.04 eV lower with no O–O or metal–metal bond. A wider search can still find lower ones. A sputtered or ALD film isn't made so, and its structure may differ.", "known_errors": "An initial-state shift can have the wrong sign beside a defect: in our first 450 or so defects, r²SCAN's hole added 0.4 to 1.0 eV at a hydroxyl, and took 0.3 to 1.0 eV from a metal with trapped electrons, 0.2 ± 0.1 from a hydride's metal and 0.1 ± 0.2 from an O beside a vacancy. Beside a charged defect that was alone, with no free carriers, the shifts would be roughly 0.2 eV higher for each positive charge and lower for each negative one, which can be 100% of them, and that isn't added. The few drawn atoms leave the zero of the shifts with a hole unsure by about 0.04 eV, or 8% of a shift of 0.5 eV. In five defects' cells, a cutoff of 600 eV or four k-points moved r²SCAN's shifts by at most 0.01 eV, or 2% of their mean size. Between gases, such shifts were within about 5% of those of PySCF with all electrons, though each metal had only two or three gases. No larger cell was tried, and no second code has repeated a film.", "lab_check": "Against hydroxyls' measured O 1s shifts in eight crystalline hydroxides and oxyhydroxides, r²SCAN's were 14% (0.16 eV) off on average, mostly too small, which passes our bar of 25%. LAK's and HSE06's were 12% off. In amorphous InGaZnO₄, ZnGa₂O₄ and ZnAl₂O₄, seven separations of O 1s from a metal's line, less the same in that metal's own oxide, were 92% (0.23 eV) off in r²SCAN, which misses that bar, though the sources themselves scatter by 0.1 to 0.3 eV. The shifts of metal–metal bonds in GaSe and InSe had the right sign and were 33% too small, but are too few for a test. No shift at a vacancy or a hydride was checked.", "series": "XPS shifts: added H atoms in amorphous In–Ga–Zn oxide (In:Ga:Zn = 1:3:6)", "cell": {"name": "cell 3, site 132", "atoms_with_no_defect": "In7 Ga21 Zn42 O84", "side_Å": 12.53, "film's_density_g/cm³": 5.44}, "charge": "−1", "hydrogen_is": "H on metal", "atoms_within_4_Å_of_the_defect_or_described_below,_by_their_numbers_in_this_cell,_xyz_in_Å": "H 154: 0.00 0.00 0.00; Ga 27: -0.07 -1.23 1.19; Zn 33: -0.67 1.64 -0.12; Ga 25: -1.07 -0.91 -1.71; O 122: -1.15 -2.05 -0.17; O 97: 1.27 2.04 0.20; O 132: 1.49 -0.46 1.88; O 79: -1.89 0.73 -1.44; Ga 10: 2.41 0.70 0.84; O 128: 0.55 -0.75 -2.55; O 77: -1.35 -0.70 2.37; O 101: 3.36 -0.22 -0.39; O 102: -1.59 2.82 1.19; In 6: 2.63 -0.86 -2.15; O 106: 0.64 -3.04 1.86; Zn 66: -3.14 -0.75 1.90; O 116: 2.17 -2.87 -1.20; O 114: -1.17 3.20 -1.68", "about_this_form": ["This form came from a search for H on metal, which usually isn't the lowest at this charge: in r²SCAN a hydroxyl beside a metal–metal bond is often lower."], "atoms": [{"line": "O 1s of atom 97", "is": "the most changed O within 4 Å", "neighbours_(and_how_many_O_each_metal_has)": "Ga at 1.82 Å (4 O), Ga at 1.87 Å (4 O), Zn at 2.01 Å (4 O)", "from_the_defect_Å": 2.41, "in_the_perfect_film": "Ga at 1.84 Å (4 O), Ga at 1.86 Å (4 O), Zn at 1.94 Å (4 O)", "moved_from_there_Å": 0.07, "initial-state_shift_in_r²SCAN_eV": 0.02, "of_which_the_change_from_the_perfect_film_eV": -0.43, "shift_with_the_hole_eV": {"r²SCAN": 0.13, "LAK": 0.15, "HSE06": 0.13}}, {"line": "Ga 2p of atom 27", "is": "the nearest metal to an H on metal", "neighbours": "O at 1.82, 1.87, 1.92 and 2.06 Å; H at 1.71 Å; nearest metal Zn at 2.92 Å", "from_the_defect_Å": 1.71, "in_the_perfect_film": "O at 1.80, 1.81, 1.85 and 1.87 Å; nearest metal Ga at 3.01 Å", "moved_from_there_Å": 0.39, "initial-state_shift_in_r²SCAN_eV": -0.19, "of_which_the_change_from_the_perfect_film_eV": -0.14, "shift_with_the_hole_eV": {"r²SCAN": -0.39, "LAK": -0.36, "HSE06": -0.4}}], "other_atoms_within_4_Å": {"columns": "the atom (and its neighbours), its distance from the defect in Å, its initial-state shift in r²SCAN, and the change in that from the perfect film, in eV", "rows": ["Zn 33 (4 O and 1 H, was 4 O) 1.77 0.08 -0.10", "Ga 25 (4 O) 2.21 -0.36 -0.06", "O 122 (Ga3) 2.35 0.26 -0.37", "O 132 (Ga2Zn) 2.44 -0.48 -0.41", "O 79 (Ga2Zn2, was Ga2Zn) 2.48 -0.56 -0.21", "Ga 10 (4 O) 2.64 -0.38 -0.29", "O 128 (InGaZn) 2.72 -0.31 -0.07", "O 77 (GaZn2) 2.81 -0.35 -0.27", "O 101 (InGaZn) 3.39 -0.36 -0.17", "O 102 (InZn3) 3.45 -0.04 -0.07", "In 6 (6 O) 3.50 -0.05 0.01", "O 106 (Ga2Zn2, was Ga2Zn) 3.62 0.10 0.11", "Zn 66 (3 O) 3.74 0.22 -0.06", "O 116 (InGaZn2) 3.79 -0.23 0.04", "O 114 (Ga2Zn2) 3.80 0.32 -0.14"]}, "initial-state_shifts_in_r²SCAN_of_the_cell's_84_O": {"mean_change_from_the_perfect_film_of_the_11_within_4_Å_eV": -0.18, "greatest_eV": {"here": 1.05, "at_the_same_sites_in_the_perfect_film": 1.12}, "number_over_+0.8_eV": {"here": 1, "at_the_same_sites_in_the_perfect_film": 1}}, "rough_addition_to_the_shifts_beside_the_defect_if_it_were_alone,_with_no_background_or_free_carriers,_as_a_point_charge_in_the_film's_calculated_static_permittivity_eV": -0.23, "mean_seconds_for_one_hole_on_16_vCPUs,_with_the_last_two_starting_from_r²SCAN's_orbitals": {"the start in PBEsol": 171, "r²SCAN": 224, "LAK": 272, "HSE06": 1828}, "run_times": ["r²SCAN ground state, with core levels and field gradients, in VASP, 2 runs (154 to 155 atoms): 355 to 524 s each on 16 vCPUs (AMD EPYC).", "single points with a core hole in r²SCAN, then LAK, then HSE06, in VASP, 2 runs (155 atoms): 2,389 to 2,606 s each on 16 vCPUs (Intel Xeon).", "LAK ground state, with core levels and field gradients, in VASP (155 atoms): 527 s on 16 vCPUs (Intel Xeon).", "HSE06 ground state, with core levels and field gradients, in VASP (155 atoms): 3,272 s on 16 vCPUs (AMD EPYC)."]}